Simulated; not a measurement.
{"material": "amorphous Zn₄₀B₃₇Si₂₃ oxide", "family": "silicate glasses and oxynitrides", "design": {"base": "B", "second": "Si", "second_percent": 23, "third": "Zn", "third_percent": 40, "fourth": null, "fourth_percent": 0, "nitrogen": 0}, "nominal_atomic_percent": {"B": 15.32, "O": 58.59, "Si": 9.52, "Zn": 16.56}, "method": "One cell of this glass, which learned potentials quenched from the melt and DFT then relaxed. One cell's values scatter about the glass's. Springs kept the hot anions from pairing. So fast a quench leaves more disorder than a real glass has, and the composition may really crystallise or unmix. VASP then calculated the cells in r²SCAN+rVV10 at one k-point, without spin. A cell counts as relaxed if no force is over 0.15 eV/Å. A learned potential proposes how the ions follow a strain or a field, and directions in which it slides are pinned. That can leave one cell's modulus a fifth too high. The moduli are Voigt's averages, an upper bound. Neighbours are counted within 1.32 times the cation's usual distance to its three nearest anions, and their means are over the cations. The mean bond length averages each kind of bond's median. The formation energy is from the elements' crystals and molecules, whose runs had their own cutoff and k-meshes, with no correction. The electrons' responses are plain r²SCAN's. The spectrum is of independent electrons on a finer mesh, with the empty bands raised by HSE06's shift. Tauc's line is fitted where α is 30,000 to 200,000 per cm, and no gap is given where it ends well below the cells' lowest transitions. The index is at 633 nm, from ε∞ in a finite field, with that spectrum's dispersion.", "check_against_measurements": {"summary": "Against measurements on dense films and bulk glasses of oxides and oxynitrides, this method's mean error, and its root-mean-square error in a change, were: density 1% low and 5% (45 cases); Young's modulus 18% low and 21% (29 cases); index 1% high and 3% (34 cases); dielectric constant κ 3% low and 37% (76 cases); Tauc gap 13% low and 23% (31 cases, and 1 with no value). Over amorphous materials of all sorts, they were 1% high and 2% for 50 bond lengths, and 1% high and 13% for 53 coordination numbers. No formation energy or thermal conductivity was compared.", "properties": {"density": {"bar": "met", "least_change_taken_as_resolved": "12%"}, "Young's modulus": {"bar": "missed, with an error in a change of 21% (23% among films), against a bar of 11% and 64% for predicting no change", "least_change_taken_as_resolved": "26%"}, "refractive index": {"bar": "missed, with an error in a change of 4.1% among films, against a bar of 3.5% and 19% for predicting no change", "least_change_taken_as_resolved": "7%"}, "dielectric constant κ": {"bar": "missed, with an error in a change of 37% (45% among films), against a bar of 15% and 90% for predicting no change", "least_change_taken_as_resolved": "57%"}, "Tauc gap": {"bar": "missed, with an error in a change of 23%, against a bar of 9% and 39% for predicting no change", "least_change_taken_as_resolved": "26%"}, "mean bond length": {"bar": "missed, with an error in a change of 2.7% among films, against a bar of 2% and 22% for predicting no change", "least_change_taken_as_resolved": "4%"}, "mean coordination number": {"bar": "missed, with an error in a change of 13% (15% among films), against a bar of 10% and 69% for predicting no change", "least_change_taken_as_resolved": "17%"}}}, "atoms_in_the_cell": {"B": 16, "O": 59, "Si": 9, "Zn": 17}, "density_g_per_cm3": 3.451, "youngs_modulus_gpa": 59.147, "mean_coordination": 3.786, "mean_bond_length_angstrom": 1.727, "formation_energy_ev_per_atom": -2.291, "bulk_modulus_gpa": 42.156, "shear_modulus_gpa": 23.357, "failures": [], "structure_from_the_learned_potential": {"cubic_cell_side_angstrom": 10.68, "positions_angstrom": {"B": [[5.455, 3.891, 8.427], [3.897, 8.171, 2.441], [1.134, 2.093, 6.164], [5.62, 4.182, 1.897], [9.94, 5.593, 3.394], [2.792, 0.795, 10.226], [9.158, 4.126, 4.927], [6.072, 7.014, 5.349], [5.82, 1.481, 8.44], [7.287, 5.749, 1.068], [4.237, 2.469, 0.747], [6.094, 0.877, 6.121], [4.474, 2.38, 3.094], [10.322, 6.494, 9.539], [8.072, 0.588, 1.936], [3.652, 5.308, 7.79]], "O": [[9.829, 7.74, 9.566], [3.787, 7.878, 1.068], [10.434, 5.958, 2.195], [8.773, 10.629, 6.345], [6.727, 4.179, 8.076], [9.13, 0.61, 2.829], [0.759, 3.439, 6.2], [1.005, 3.096, 9.107], [2.792, 4.419, 7.22], [8.24, 0.256, 0.631], [2.431, 0.046, 0.641], [6.978, 4.499, 1.52], [8.07, 3.584, 4.388], [2.567, 0.542, 8.959], [6.187, 10.473, 5.275], [0.41, 9.858, 1.991], [7.271, 6.846, 1.921], [5.803, 5.696, 5.377], [6.571, 1.322, 9.548], [4.854, 5.289, 2.335], [1.429, 1.51, 2.734], [4.528, 4.854, 8.732], [0.425, 9.833, 7.192], [10.489, 9.651, 4.545], [0.812, 6.075, 6.307], [2.479, 4.715, 4.585], [10.259, 4.447, 4.073], [9.038, 4.519, 6.254], [6.857, 0.874, 2.452], [3.591, 2.259, 4.075], [5.835, 9.905, 0.125], [8.389, 7.769, 7.132], [9.776, 5.56, 8.662], [7.864, 9.595, 9.083], [1.99, 4.671, 1.608], [5.738, 7.472, 8.887], [4.244, 1.648, 1.891], [0.658, 6.097, 10.427], [3.634, 6.574, 7.355], [3.831, 9.001, 8.237], [4.946, 3.583, 0.699], [8.993, 6.393, 3.995], [2.87, 9.961, 5.411], [5.452, 7.959, 6.215], [9.184, 2.785, 9.301], [3.43, 7.26, 3.326], [5.821, 0.562, 7.445], [0.208, 1.309, 0.306], [5.556, 3.212, 3.076], [7.652, 5.94, 10.451], [0.227, 1.289, 5.525], [3.415, 2.057, 10.424], [6.295, 2.142, 5.702], [6.868, 7.707, 4.442], [4.471, 9.334, 2.9], [10.36, 3.803, 0.705], [8.72, 8.756, 2.842], [4.976, 2.595, 8.328], [2.285, 1.657, 6.634]], "Si": [[7.17, 10.569, 10.129], [9.885, 9.857, 3.071], [0.539, 5.127, 1.026], [1.092, 0.554, 1.445], [10.552, 2.687, 10.194], [4.692, 7.762, 7.704], [7.959, 7.401, 3.243], [10.301, 10.494, 5.941], [1.693, 4.813, 5.999]], "Zn": [[9.631, 9.163, 8.254], [3.335, 6.039, 1.488], [4.572, 9.481, 4.856], [7.712, 7.505, 9.105], [2.755, 2.516, 8.34], [2.401, 0.676, 4.295], [9.673, 6.446, 6.706], [8.084, 4.346, 9.513], [10.258, 3.838, 7.827], [2.442, 10.163, 7.302], [6.961, 4.035, 6.088], [1.975, 3.399, 3.184], [7.493, 9.235, 6.202], [4.563, 8.614, 10.141], [5.31, 10.6, 1.819], [7.063, 2.074, 3.907], [4.186, 5.604, 4.122]]}}, "structure_relaxed_by_dft": {"cubic_cell_side_angstrom": 10.608, "positions_angstrom": {"B": [[5.31, 3.761, 8.42], [3.828, 8.177, 2.527], [0.761, 2.287, 6.04], [5.71, 4.168, 1.761], [10.038, 5.589, 3.393], [2.746, 0.883, 10.01], [9.037, 4.16, 4.93], [6.063, 6.824, 5.451], [5.639, 1.329, 8.268], [7.448, 5.815, 1.037], [4.206, 2.524, 0.614], [5.887, 0.691, 5.987], [4.559, 2.384, 2.995], [0.238, 6.596, 9.401], [7.943, 0.622, 1.89], [3.563, 5.204, 7.736]], "O": [[0.151, 7.922, 9.372], [3.644, 7.705, 1.219], [0.036, 5.899, 2.222], [8.393, 10.493, 6.209], [6.607, 4.074, 8.193], [9.034, 0.774, 2.743], [0.647, 3.661, 6.133], [0.922, 2.986, 8.904], [2.768, 4.349, 7.04], [8.091, 0.301, 0.584], [2.411, 0.077, 0.479], [7.086, 4.479, 1.293], [7.938, 3.576, 4.445], [2.551, 0.626, 8.723], [5.907, 10.246, 5.112], [0.372, 9.818, 1.99], [7.441, 6.79, 2.001], [5.728, 5.528, 5.431], [6.426, 1.186, 9.365], [5.013, 5.326, 2.189], [1.503, 1.432, 2.748], [4.36, 4.714, 8.726], [0.203, 9.972, 7.221], [10.483, 10.058, 4.577], [0.942, 6.247, 5.979], [2.533, 4.662, 4.431], [10.118, 4.384, 4.02], [8.906, 4.636, 6.238], [6.738, 0.804, 2.475], [3.784, 2.169, 4.044], [5.702, 9.776, 0.175], [8.356, 7.647, 7.203], [10.169, 5.747, 8.546], [7.787, 9.362, 9.127], [2.183, 4.46, 1.566], [5.55, 7.304, 9.038], [4.189, 1.75, 1.773], [1.105, 6.005, 10.388], [3.54, 6.487, 7.358], [3.687, 8.857, 8.318], [5.019, 3.593, 0.546], [9.201, 6.507, 4.001], [2.78, 9.76, 5.533], [5.524, 7.772, 6.386], [9.042, 2.821, 9.315], [3.95, 7.402, 3.652], [5.563, 0.369, 7.317], [0.206, 1.329, 0.331], [5.64, 3.224, 2.924], [7.853, 6.021, 10.364], [10.17, 1.666, 5.935], [3.355, 2.139, 10.242], [6.236, 1.972, 5.675], [6.898, 7.509, 4.552], [3.937, 9.53, 2.775], [10.384, 3.833, 0.651], [8.638, 8.868, 3.056], [4.849, 2.481, 8.133], [1.963, 1.708, 6.121]], "Si": [[7.025, 10.41, 10.059], [9.822, 9.989, 3.118], [0.756, 5.049, 1.023], [1.133, 0.542, 1.419], [10.478, 2.673, 10.096], [4.595, 7.639, 7.793], [8.029, 7.408, 3.355], [9.952, 0.038, 6.024], [1.708, 4.883, 5.816]], "Zn": [[9.586, 8.984, 8.359], [3.498, 5.807, 1.168], [4.35, 9.105, 4.796], [7.5, 7.321, 8.955], [2.592, 2.435, 7.917], [2.522, 0.652, 4.446], [9.797, 6.506, 6.679], [7.728, 4.083, 9.853], [10.036, 3.947, 7.83], [2.208, 9.863, 7.338], [6.881, 3.877, 6.175], [2.105, 3.234, 3.154], [7.28, 9.021, 6.212], [4.28, 8.585, 10.212], [5.144, 10.561, 1.831], [7.087, 1.979, 3.942], [4.283, 5.493, 3.991]]}}, "run_times": ["melt and quench on the learned potential PET-MAD-S 1.6 (with VASP's single points, to correct its pressure), 6 runs (97 to 104 atoms): 1,607 to 5,132 s each on 16 vCPUs (AMD EPYC, Intel Xeon).", "r²SCAN+rVV10 relaxation in VASP, 6 runs (97 to 104 atoms): 497 to 4,247 s each on 16 vCPUs (AMD EPYC, Intel Xeon).", "r²SCAN response to a field in VASP, 4 runs (97 to 104 atoms): 993 to 2,735 s each on 16 vCPUs (AMD EPYC, Intel Xeon).", "r²SCAN+rVV10 force constants in VASP, 4 runs (97 to 104 atoms): 1,010 to 1,714 s each on 16 vCPUs (AMD EPYC, Intel Xeon).", "r²SCAN+rVV10 elastic constants in VASP, 6 runs (97 to 104 atoms): 2,167 to 3,738 s each on 16 vCPUs (AMD EPYC, Intel Xeon).", "HSE06 levels in VASP, 4 runs (97 to 104 atoms): 128 to 202 s each on 16 vCPUs (AMD EPYC, Intel Xeon).", "r²SCAN optical spectrum in VASP, 4 runs (97 to 104 atoms): 934 to 1,706 s each on 16 vCPUs (AMD EPYC).", "r²SCAN response to a field in VASP (again, by damped steps, as the Born charges had missed their sum rule) (104 atoms): 2,306 s on 16 vCPUs (Intel Xeon)."]}